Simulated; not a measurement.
{"formula": "Tl2PbNpF8", "space_group": "I-4m2", "property": "Bader charges", "method": {"name": "r²SCAN+U (U = 1 eV on Np), with Bader's analysis of the density", "program": "our DFT code", "known_error": "In our tests on over 100 crystals, our DFT code's and VASP's mean charges of an element differed by 0.01 e in the median, and by about 0.3 e at most, in perchlorates, where our DFT code's match a calculation with all the electrons."}, "notes": ["A Bader charge is not an oxidation state: in a salt it's usually smaller, and in an alloy it also counts how the atoms share the space.", "Our own script averages the atoms' charges, and gives any maximum of the density on a bond between two like atoms of a non-metal or metalloid to those atoms.", "The values leave out spin–orbit coupling.", "The remaining notes are on the crystal's structure and ground state.", "The ground state's moments on neptunium are the spins alone, without the orbital moments that spin–orbit coupling brings. The real moments on neptunium, and their order, may be quite different, or they may vanish.", "With spin–orbit coupling a gap in r²SCAN+U is usually too narrow, so it needn't be nearer the real one than the gap without.", "r²SCAN+U can choose the wrong magnetic order, or give one to a crystal that really has none."], "caution": "The crystal's structure or ground state is in some doubt; see the notes after the results.", "values": {"mean_charges_e": {"Tl": 0.9, "Pb": 1.64, "Np": 2.83, "F": -0.78}, "mean_basin_volumes_Å3": {"Tl": 28.2, "Pb": 22.2, "Np": 15.9, "F": 14.8}}, "structure": {"cell": {"a": 6.166, "c": 11.383}, "sites": [["Tl", "2a", 0, 0, 0], ["Tl", "2c", 0, 0.5, 0.25], ["Pb", "2b", 0, 0, 0.5], ["Np", "2d", 0, 0.5, 0.75], ["F", "16j", 0.2033, 0.2747, 0.6337]], "relaxed_in": "r²SCAN+U (U = 1 eV on Np)", "starting_structure": "a calculated one from the Alexandria database"}, "ground_state": {"method": "r²SCAN+U", "program": "our DFT code", "energy_above_hull_meV_per_atom": 20, "magnetic_order": "ferromagnetic", "kind_of_order_is_decided_in_this_method": false}, "notes_on_the_results": {"notes": ["The remaining notes are on the crystal's structure and ground state.", "The magnetic order is undecided, since the lowest states are too close to rank with confidence.", "The gap depends on the order: in r²SCAN+U and on the same k-points, another state, with opposed spins and no net moment, has a gap that is 0.17 eV wider."]}, "run_times": {"this_property": ["Our DFT code, r²SCAN+U single point with Bader charges (12 atoms, 200 k-points, spin-polarised): 1.9 min on 4 vCPUs (Intel Xeon)."]}}